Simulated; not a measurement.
{"material": "amorphous Ga₅₂Zn₂₇Sn₁₆In₅ oxide", "family": "amorphous oxide semiconductors", "design": {"base": "Ga", "second": "Zn", "second_percent": 27, "third": "In", "third_percent": 5, "fourth": "Sn", "fourth_percent": 16}, "nominal_atomic_percent": {"Ga": 21.27, "In": 2.04, "O": 59.1, "Sn": 6.54, "Zn": 11.04}, "method": "One cell of this glass, which learned potentials quenched from the melt and DFT then relaxed. One cell's values scatter about the glass's. Springs kept the hot anions from pairing. So fast a quench leaves more disorder than a real glass has, and the composition may really crystallise or unmix. VASP then calculated the cells in r²SCAN+rVV10 at one k-point, without spin. A cell counts as relaxed if no force is over 0.15 eV/Å. A learned potential proposes how the ions follow a strain or a field, and directions in which it slides are pinned. That can leave one cell's modulus a fifth too high. The moduli are Voigt's averages, an upper bound. Neighbours are counted within 1.32 times the cation's usual distance to its three nearest anions, and their means are over the cations. The mean bond length averages each kind of bond's median. The formation energy is from the elements' crystals and molecules, whose runs had their own cutoff and k-meshes, with no correction. The electrons' responses are plain r²SCAN's. ε∞ is from our DFT code, by perturbation theory on a 3×3×3 mesh, with the cells as VASP had relaxed them. The ions' part of κ is VASP's, with Born charges from a finite field at one k-point. The spectrum is VASP's, of independent electrons on a 3×3×3 mesh, with the empty bands raised by HSE06's shift. Tauc's line is fitted where α is 30,000 to 200,000 per cm, and no gap is given where it ends well below the cells' lowest transitions. The index is at 633 nm, from our DFT code's ε∞, with that spectrum's dispersion.", "check_against_measurements": {"summary": "Against measurements on dense films and bulk glasses of oxides and oxynitrides, this method's mean error, and its root-mean-square error in a change, were: density 1% low and 5% (45 cases); Young's modulus 18% low and 21% (29 cases); index 1% high and 3% (34 cases); dielectric constant κ 3% low and 37% (76 cases); Tauc gap 13% low and 23% (31 cases, and 1 with no value). Over amorphous materials of all sorts, they were 1% high and 2% for 50 bond lengths, and 1% high and 13% for 53 coordination numbers. No formation energy or thermal conductivity was compared. Those cases had ε∞ from VASP's finite field at one k-point, so the index and κ with our DFT code's ε∞ haven't been compared with measurements.", "properties": {"density": {"bar": "met", "least_change_taken_as_resolved": "12%"}, "Young's modulus": {"bar": "missed, with an error in a change of 21% (23% among films), against a bar of 11% and 64% for predicting no change", "least_change_taken_as_resolved": "26%"}, "refractive index": {"bar": "missed, with an error in a change of 4.1% among films, against a bar of 3.5% and 19% for predicting no change", "least_change_taken_as_resolved": "7%"}, "dielectric constant κ": {"bar": "missed, with an error in a change of 37% (45% among films), against a bar of 15% and 90% for predicting no change", "least_change_taken_as_resolved": "57%"}, "mean bond length": {"bar": "missed, with an error in a change of 2.7% among films, against a bar of 2% and 22% for predicting no change", "least_change_taken_as_resolved": "4%"}, "mean coordination number": {"bar": "missed, with an error in a change of 13% (15% among films), against a bar of 10% and 69% for predicting no change", "least_change_taken_as_resolved": "17%"}}}, "atoms_in_the_cell": {"Ga": 22, "In": 2, "O": 60, "Sn": 6, "Zn": 12}, "density_g_per_cm3": 5.587, "youngs_modulus_gpa": 93.101, "mean_coordination": 4.643, "mean_bond_length_angstrom": 1.953, "formation_energy_ev_per_atom": -1.858, "static_dielectric_constant": 14.066, "refractive_index": 2.002, "bulk_modulus_gpa": 96.747, "shear_modulus_gpa": 34.749, "electronic_dielectric_constant": 3.85, "hse06_gap_between_levels_at_gamma_ev": 2.866, "failures": [], "structure_from_the_learned_potential": {"cubic_cell_side_angstrom": 10.805, "positions_angstrom": {"Ga": [[8.116, 4.358, 6.432], [1.286, 1.177, 9.227], [7.245, 8.469, 9.457], [4.697, 1.829, 6.081], [1.956, 4.516, 8.956], [1.509, 4.033, 6.0], [3.561, 7.359, 9.227], [10.526, 6.538, 5.051], [6.431, 5.734, 9.115], [9.975, 3.497, 8.93], [8.758, 7.398, 7.143], [9.65, 1.284, 2.692], [0.884, 4.751, 2.852], [3.765, 3.465, 3.599], [1.843, 1.971, 1.629], [2.692, 7.393, 5.49], [8.36, 4.49, 3.392], [9.64, 5.998, 9.949], [2.103, 9.749, 0.36], [4.472, 10.68, 9.2], [7.795, 7.792, 4.022], [4.996, 1.334, 1.416]], "In": [[4.961, 8.571, 0.843], [4.656, 5.036, 6.668]], "O": [[6.471, 7.251, 10.607], [2.695, 0.386, 8.376], [4.797, 10.164, 7.397], [1.153, 7.71, 4.537], [3.54, 1.981, 2.446], [3.925, 6.842, 0.221], [4.753, 3.424, 5.139], [10.496, 0.624, 8.542], [9.633, 6.969, 0.64], [6.223, 4.225, 10.132], [5.256, 7.849, 2.793], [9.275, 8.068, 5.144], [5.808, 0.617, 5.048], [8.684, 9.345, 10.164], [1.759, 0.803, 0.208], [6.086, 9.891, 10.024], [7.243, 6.048, 4.2], [9.093, 0.145, 1.37], [0.91, 2.955, 9.203], [7.346, 8.571, 7.578], [1.135, 5.838, 6.14], [1.761, 6.218, 2.116], [6.562, 8.941, 4.875], [10.765, 5.221, 8.696], [2.84, 4.095, 7.327], [0.764, 10.557, 5.851], [1.541, 3.785, 1.404], [3.308, 4.059, 10.174], [9.039, 2.984, 2.272], [9.15, 4.231, 10.415], [3.461, 9.19, 4.928], [4.365, 4.784, 2.479], [4.075, 6.275, 5.137], [9.194, 5.823, 6.291], [7.933, 0.676, 6.84], [7.908, 3.434, 4.868], [0.7, 1.438, 2.934], [2.539, 8.218, 7.201], [10.138, 5.289, 3.668], [4.525, 1.286, 10.43], [10.275, 8.152, 7.791], [4.909, 6.517, 8.302], [0.384, 2.628, 6.029], [2.056, 6.362, 9.222], [0.511, 9.117, 10.617], [3.003, 9.231, 1.843], [3.08, 1.131, 5.616], [8.85, 3.061, 7.579], [3.51, 9.166, 9.931], [6.4, 2.323, 1.85], [6.597, 4.835, 7.344], [9.252, 0.57, 4.364], [8.078, 8.338, 2.301], [8.173, 6.57, 8.863], [7.755, 1.88, 10.054], [5.442, 10.438, 2.018], [7.453, 4.987, 1.848], [5.373, 2.158, 7.767], [2.019, 3.923, 4.162], [0.122, 9.226, 2.686]], "Sn": [[2.652, 10.192, 6.589], [6.578, 10.078, 6.517], [7.612, 3.355, 0.658], [9.719, 8.993, 1.164], [4.98, 9.596, 3.743], [3.117, 5.239, 0.977]], "Zn": [[7.704, 6.738, 1.254], [10.036, 1.153, 6.7], [1.688, 8.078, 2.687], [1.271, 1.417, 4.768], [7.677, 0.181, 0.03], [7.282, 2.015, 8.214], [10.453, 9.621, 4.533], [0.916, 6.966, 7.806], [4.824, 3.0, 9.515], [7.664, 1.527, 4.868], [5.37, 6.088, 3.582], [10.279, 9.608, 8.988]]}}, "structure_relaxed_by_dft": {"cubic_cell_side_angstrom": 10.785, "positions_angstrom": {"Ga": [[8.106, 4.343, 6.424], [1.281, 1.167, 9.225], [7.248, 8.458, 9.409], [4.685, 1.834, 6.078], [1.959, 4.5, 8.947], [1.513, 4.022, 5.998], [3.516, 7.392, 9.159], [10.493, 6.535, 5.032], [6.412, 5.734, 9.105], [9.957, 3.459, 8.92], [8.734, 7.403, 7.092], [9.638, 1.284, 2.691], [0.881, 4.74, 2.844], [3.766, 3.451, 3.599], [1.851, 1.973, 1.633], [2.65, 7.343, 5.512], [8.336, 4.488, 3.389], [9.621, 5.987, 9.908], [2.123, 9.731, 0.393], [4.475, 10.697, 9.169], [7.745, 7.793, 3.996], [5.006, 1.325, 1.429]], "In": [[4.993, 8.548, 0.805], [4.656, 5.051, 6.655]], "O": [[6.469, 7.237, 10.571], [2.691, 0.391, 8.362], [4.767, 10.118, 7.371], [1.116, 7.743, 4.555], [3.546, 1.947, 2.469], [3.913, 6.857, 0.197], [4.752, 3.437, 5.146], [10.461, 0.641, 8.533], [9.628, 6.952, 0.633], [6.216, 4.226, 10.132], [5.256, 7.803, 2.751], [9.222, 8.066, 5.137], [5.788, 0.642, 5.031], [8.689, 9.325, 10.131], [1.755, 0.793, 0.225], [6.092, 9.89, 9.975], [7.229, 6.033, 4.209], [9.089, 0.144, 1.362], [0.92, 2.947, 9.227], [7.309, 8.555, 7.527], [1.171, 5.851, 6.116], [1.78, 6.219, 2.143], [6.493, 8.93, 4.825], [10.738, 5.192, 8.645], [2.852, 4.087, 7.318], [0.762, 10.529, 5.865], [1.547, 3.787, 1.391], [3.322, 4.063, 10.161], [9.041, 2.992, 2.264], [9.135, 4.226, 10.396], [3.429, 9.147, 4.932], [4.366, 4.758, 2.457], [4.062, 6.265, 5.116], [9.199, 5.803, 6.281], [7.906, 0.653, 6.831], [7.881, 3.419, 4.857], [0.706, 1.444, 2.942], [2.554, 8.185, 7.248], [10.11, 5.296, 3.648], [4.514, 1.297, 10.43], [10.258, 8.144, 7.76], [4.887, 6.514, 8.277], [0.373, 2.628, 6.035], [2.029, 6.347, 9.248], [0.536, 9.086, 10.599], [3.035, 9.238, 1.901], [3.068, 1.126, 5.607], [8.833, 3.033, 7.558], [3.515, 9.179, 9.932], [6.417, 2.31, 1.872], [6.582, 4.8, 7.347], [9.234, 0.569, 4.371], [8.062, 8.331, 2.274], [8.158, 6.57, 8.823], [7.753, 1.88, 10.042], [5.472, 10.401, 2.001], [7.421, 4.984, 1.844], [5.341, 2.093, 7.792], [2.018, 3.913, 4.16], [0.131, 9.221, 2.673]], "Sn": [[2.654, 10.167, 6.588], [6.537, 10.057, 6.468], [7.606, 3.351, 0.662], [9.712, 8.973, 1.151], [4.891, 9.539, 3.68], [3.121, 5.259, 0.967]], "Zn": [[7.702, 6.722, 1.24], [9.982, 1.149, 6.676], [1.692, 8.072, 2.706], [1.268, 1.41, 4.774], [7.671, 0.176, 0.031], [7.264, 1.997, 8.203], [10.447, 9.597, 4.532], [0.887, 6.924, 7.817], [4.824, 3.004, 9.511], [7.62, 1.517, 4.827], [5.362, 6.052, 3.563], [10.282, 9.595, 8.961]]}}, "run_times": ["r²SCAN response to a field in our DFT code, 4 runs (98 to 103 atoms): 27 to 32 s each on one H100."]}